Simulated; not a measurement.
{"guest": "Ni", "face": "tetragonal MoSi₂(110)", "about": "Ni in place of Si, from the face inwards. That bears on whether it gathers at the face of a growing film of MoSi2, or is buried in it. The face was cut from the crystal with a = 3.22, c = 7.87 Å, with Mo and Si outermost.", "method": "Plane-wave PAW DFT in VASP 6.6.1, with its usual datasets at 450 eV. rev-vdW-DF2 made the structures, from the proposals of the learned potential PET-MAD. RPBE, BEEF-vdW and r²SCAN+rVV10 are single points on those, with all lengths scaled to each one's own lattice. The face is an ideal one, in a small cell with no other defect, and energies are electronic unless they say otherwise. The slab is Mo18Si36, 11.4 Å thick with its lowest 18 atoms held, in a cell of 0.54 nm² by 24.9 Å. Its k-mesh is 3×3 for structures and 5×5 for energies, which are extrapolated from a Gaussian smearing of 0.2 eV, and have a dipole correction. The slab's runs have no spin, and each state was tested for a magnet from one start in rev-vdW-DF2. Against rev-vdW-DF2's, lengths are +0.5% in RPBE, +0.0% in BEEF-vdW, -0.5% in r²SCAN+rVV10. The guest is counted from ferromagnetic solid Ni, and the atom that it replaces from solid Si, which needn't be in equilibrium with this compound.", "search": "One Si atom was replaced in each of 3 of its planes. At each site, PET-MAD relaxed 32 starts up to 1.5 Å off the site, and DFT the lowest one or two that stayed within 2.4 Å of it and left the other atoms on theirs. Any structure in which whole planes of the film had slid was set aside, even if lower, since these values are for the unfaulted film. The guest may be lower between the atoms, on top of the face, or where a neighbour has filled the site, none of which is sought here, and nor is any barrier.", "known_errors": ["Our check against measurements, mostly quoted ones, had only lone atoms in pure metals, with no halogen and only two on a lattice site. It added the interstitials' zero-point energies. For the deepest H's energy against the enthalpy of solution in the bulk, in 14 cases (H), rev-vdW-DF2 was off by a mean 0.11 eV (24% of their mean size), and by 21% in the changes between them, which met our mark. The first figure is 42% in RPBE, 52% in BEEF-vdW and 23% in r²SCAN+rVV10. For the face's state against the deepest, beside the enthalpy of segregation, in 15 cases (C, S, Si and H), rev-vdW-DF2 was off by a mean 0.29 eV (23% of their mean size), and by 56% in the changes between them, which missed our mark. The first figure is 25% in RPBE, 25% in BEEF-vdW and 30% in r²SCAN+rVV10. Those on a lattice site were off by 0.70 eV (50%) and 0.75 eV (79%), against measurements that we had marked beforehand as weak.", "In random samples, the differences between a case's states and tops moved by a mean 0.01 eV (1% of their mean size) and at most 0.10 eV, in 174 cases, with two more k-points each way in rev-vdW-DF2. Lone atoms' formation energies then moved by a mean 0.01 eV (1% of their mean size) and at most 0.14 eV, in 171 cases. The Bader charges' grid wasn't tested.", "Our DFT code, a second code with its own datasets, differed on the energies between states and tops by a mean 0.02 eV (1% of their mean size) and at most 0.14 eV, in 122 cases, and in r²SCAN+rVV10 by a mean 0.02 eV (1% of their mean size) and at most 0.15 eV, in 122 cases. It didn't repeat the formation energies.", "On lattice sites, a larger slab moved those differences in rev-vdW-DF2 by a mean 0.11 eV (13% of their mean size) and at most 0.53 eV, in 18 cases, and the formation energies by a mean 0.09 eV (5% of their mean size) and at most 0.59 eV, in 20 cases.", "Between the atoms, a larger slab moved those differences in rev-vdW-DF2 by a mean 0.08 eV (4% of their mean size) and at most 0.37 eV, in 9 cases, and the formation energies by a mean 0.05 eV (4% of their mean size) and at most 0.20 eV, in 9 cases.", "With three times the starts, on the same potential, 1 of 119 states and 1 of 15 tops were new or over 0.05 eV lower."], "sites": [{"site_under_the_outermost_atoms_Å": 0.0, "the_guest_lies": "in the site", "formation_energy_eV": {"rev-vdW-DF2": 0.18, "RPBE": 0.11, "BEEF-vdW": 0.07, "r²SCAN+rVV10": 0.33, "range": "0.26 eV, 151% of their mean size", "signs": "agree"}, "energy_over_that_at_4.5_Å_eV": {"rev-vdW-DF2": -1.55, "RPBE": -1.58, "BEEF-vdW": -1.68, "r²SCAN+rVV10": -1.64, "range": "0.13 eV, 8% of their mean size", "signs": "agree"}, "in_rev-vdW-DF2": {"move_off_the_site_Å": 0.14, "height_over_the_clean_face's_outermost_atoms_Å": 0.12, "nearest_neighbours_Å": {"Si": [2.57, 2.62, 2.62, 2.66], "Mo": [2.59, 2.62, 2.62, 2.79]}, "bader_charge_e": -0.18, "largest_move_of_a_film_atom_Å": 0.06, "it_and_its_neighbours_Å": "Ni 0.00 0.00 0.12; Si 1.28 -2.22 -0.02; Mo -1.29 2.24 -0.09; Mo 2.61 0.00 -0.11; Mo -1.31 -2.26 -0.11; Si 1.31 2.26 -0.02; Si -2.62 0.00 -0.02; Si -0.64 1.11 -2.20; Mo 0.67 -1.16 -2.32"}}, {"site_under_the_outermost_atoms_Å": 2.3, "the_guest_lies": "in the site", "formation_energy_eV": {"rev-vdW-DF2": 1.52, "RPBE": 1.47, "BEEF-vdW": 1.52, "r²SCAN+rVV10": 1.73, "range": "0.26 eV, 17% of their mean size", "signs": "agree"}, "energy_over_that_at_4.5_Å_eV": {"rev-vdW-DF2": -0.21, "RPBE": -0.21, "BEEF-vdW": -0.22, "r²SCAN+rVV10": -0.25, "range": "0.04 eV, 18% of their mean size", "signs": "agree"}, "in_rev-vdW-DF2": {"move_off_the_site_Å": 0.08, "height_over_the_clean_face's_outermost_atoms_Å": -2.23, "nearest_neighbours_Å": {"Si": [2.35, 2.49, 2.49, 2.52, 2.54], "Mo": [2.61, 2.68, 2.71, 2.71, 2.74]}, "bader_charge_e": -0.34, "largest_move_of_a_film_atom_Å": 0.23, "it_and_its_neighbours_Å": "Ni 0.00 0.00 -2.23; Si -0.60 1.04 -0.21; Si -2.48 -0.01 -2.28; Si 1.25 2.15 -2.28; Si -0.61 1.06 -4.43; Si 1.27 -2.20 -2.28; Mo 0.71 -1.23 -0.04; Mo -1.34 2.32 -2.32; Mo -1.31 -2.37 -2.31; Mo 2.71 -0.05 -2.31; Mo 0.69 -1.19 -4.60"}}, {"site_under_the_outermost_atoms_Å": 4.5, "the_guest_lies": "in the site", "formation_energy_eV": {"rev-vdW-DF2": 1.73, "RPBE": 1.69, "BEEF-vdW": 1.75, "r²SCAN+rVV10": 1.97, "range": "0.28 eV, 16% of their mean size", "signs": "agree"}, "in_rev-vdW-DF2": {"move_off_the_site_Å": 0.08, "height_over_the_clean_face's_outermost_atoms_Å": -4.56, "nearest_neighbours_Å": {"Si": [2.46, 2.46, 2.47, 2.49, 2.55], "Mo": [2.66, 2.69, 2.71, 2.72, 2.72]}, "bader_charge_e": -0.31, "largest_move_of_a_film_atom_Å": 0.14, "it_and_its_neighbours_Å": "Ni 0.00 0.00 -4.56; Si -2.46 -0.02 -4.56; Si 1.25 2.12 -4.56; Si -0.61 1.06 -6.70; Si -0.62 1.07 -2.39; Si 1.27 -2.21 -4.56; Mo -1.33 2.31 -4.56; Mo 0.70 -1.21 -2.26; Mo 0.70 -1.21 -6.88; Mo 2.72 -0.05 -4.56; Mo -1.32 -2.37 -4.56"}}], "run_times": ["rev-vdW-DF2 single points on a crystal at several volumes in VASP, 3 runs (1 to 3 atoms): 356 to 444 s each on 16 vCPUs (AMD EPYC).", "RPBE single points on a crystal at several volumes in VASP, 3 runs (1 to 3 atoms): 23 to 72 s each on 16 vCPUs (AMD EPYC).", "BEEF-vdW single points on a crystal at several volumes in VASP, 3 runs (1 to 3 atoms): 380 to 454 s each on 16 vCPUs (AMD EPYC).", "r²SCAN+rVV10 single points on a crystal at several volumes in VASP, 3 runs (1 to 3 atoms): 106 to 568 s each on 16 vCPUs (AMD EPYC).", "a search with the learned potential PET-MAD, 4 runs (54 atoms): 25 to 50 s each on 16 vCPUs (AMD EPYC, Intel Xeon).", "rev-vdW-DF2 relaxation of a slab in VASP, with the learned potential PET-MAD choosing the steps, 5 runs (54 atoms): 353 to 704 s each on 16 vCPUs (AMD EPYC, Intel Xeon).", "rev-vdW-DF2 single point on a slab in VASP, with Bader's charges by critic2, 4 runs (54 atoms): 416 to 693 s each on 16 vCPUs (AMD EPYC, Intel Xeon).", "RPBE, BEEF-vdW and r²SCAN+rVV10 single points on a slab in VASP, 4 runs (54 atoms): 2,159 to 2,739 s each on 16 vCPUs (AMD EPYC, Intel Xeon).", "rev-vdW-DF2 test for spin in VASP, 4 runs (54 atoms): 969 to 7,760 s each on 16 vCPUs (AMD EPYC, Intel Xeon)."]}